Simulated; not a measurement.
{"formula": "CsYVBr6", "space_group": "P312", "property": "magnetocrystalline anisotropy and orbital moments", "method": {"name": "r²SCAN with spin–orbit coupling, in the projected form, by second variation", "program": "dft", "known_error": "On insulators with first-row d³ or high-spin d⁵ ions in our tests, it missed the measured anisotropy by up to 0.35 meV per magnetic atom. On eight of those in the DFT code, second variation missed by up to 0.13 meV, which was half of that crystal's measured value, and gave the wrong sign for one with a tiny anisotropy. r²SCAN has no unique form for spins that can tilt. On 60 random magnets with small cells, in the DFT code but with older PAW data and coarser k-meshes, the spin–orbit part in its multicollinear form, which we trust less, differed from the projected form's by a median of 21%, and had the other sign for 6. In the projected form, second variation came within 10% of self-consistent runs for 56 of the 58 of those that had both."}, "notes": ["These values belong to the calculated collinear order, which may well not be the real one, and another order would have others.", "The anisotropy is for 0 K, and includes the dipolar energy. We haven't tested the orbital moments against measurements.", "The remaining notes are on the crystal's structure and ground state.", "In our tests on five chlorides and bromides, the gap in r²SCAN with a U was up to 1.5 eV too narrow.", "r²SCAN+U+rVV10 can choose the wrong magnetic order, or give one to a crystal that really has none."], "caution": "Some of these results are doubtful; see the notes after them.", "values": {"anisotropy_constant_MJ_per_m3": 0.0011, "anisotropy_energy_meV_per_magnetic_atom": 0.0024, "easy_axis": "c", "direction_is_clear_of_the_known_error": false, "spin_magnetisation_T": 0.1, "orbital_moments_μB": {"spins along c": {"V": -0.008}, "spins along [1 −1 0]": {"V": -0.008}}}, "structure": {"cell": {"a": 6.955, "c": 8.186}, "sites": [["Cs", "1a", 0, 0, 0], ["Y", "1d", "1/3", "2/3", 0.5], ["V", "1f", "2/3", "1/3", 0.5], ["Br", "6l", 0.3685, 0.0146, 0.3083]], "relaxed_in": "r²SCAN+U+rVV10 (U = 1 eV on V)", "starting_structure": "a calculated one from the Alexandria database"}, "ground_state": {"method": "r²SCAN+U+rVV10", "program": "dft", "energy_above_hull_meV_per_atom": 51, "magnetic_order": "ferromagnetic", "kind_of_order_is_decided_in_this_method": false}, "notes_on_the_results": {"notes": ["Spin–orbit coupling is added to the collinear state by second variation. In r²SCAN the spin moments within atomic spheres are V 2.58 μB. This calculation leaves out the U, so its moments and gap differ from the ground state's. Without spin–orbit coupling, and on a rough k-mesh, the gap is about 2.6 eV.", "The easy axis comes out as c. Spins at right angles to it, along [1 −1 0], cost 0.0024 meV per magnetic atom more, so K = 0.0011 MJ/m³, to within about 0.0001 from the k-points and their smearing. K is less than semilocal functionals usually miss by in an insulator, so which direction is easier isn't settled.", "In meV per magnetic atom, the energy along [1 −1 0] less that along c is made of +0.0051 from spin–orbit coupling in second variation and −0.0028 from the dipolar fields between the atoms (without a sample's shape). Half the change in each element's spin–orbit energy is Cs −0.0008, Y −0.0017, V +0.0005, Br +0.0072. That splits what two elements cause together equally between them, and would add up to the first part if second order were exact.", "Orbital moments are means over a site's atoms, projected on orthogonalised (Löwdin) atomic orbitals, in second variation, and positive where parallel to the atom's spin.", "The anisotropy field 2|K|/M would be 0.0271 T and the hardness 0.36, but no field, magnetic hardness or energy product is given as a value, since K's sign isn't settled.", "The dipolar part is summed over the spin density of the run without spin–orbit coupling. It leaves out each atom's field on itself, taking an atom to be all the points that lie nearest to it. With touching spheres as the atoms, it would be −0.0031 meV per magnetic atom, in place of −0.0028.", "In its projected form, r²SCAN sees the spin density only along the direction that is being tested, so a tilt of the spins away from that direction has no exchange field.", "The finest k-mesh has 384 points, with a smearing of 0.05 eV. The directions are compared by their free energies at that smearing. The PAW data and the cutoff, of 429 eV, are the defaults of the DFT code.", "The remaining notes are on the crystal's structure and ground state.", "The magnetic order is undecided, since the lowest states are too close to rank with confidence."]}, "run_times": {"this_property": ["r²SCAN single point (9 atoms, 48 k-points, spin-polarised): 25 s on 4 vCPUs (Intel Xeon).", "NumPy and SciPy, dipolar sum over the spin density: 17 s on 4 vCPUs (Intel Xeon).", "r²SCAN single point with force-theorem magnetic anisotropy, continued from the converged state (9 atoms, 48 k-points, 384-point k-mesh for the non-self-consistent bands, spin-polarised): 2.9 min on 4 vCPUs (Intel Xeon).", "Together these used 14 vCPU-minutes."]}}